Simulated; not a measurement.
{"formula": "LaHfCuAs3", "space_group": "P2_1/m", "property": "optical response and colour of a metal", "method": {"name": "r²SCAN", "program": "dft", "known_error": "In our tests on 21 metals, its reflectance near 633 nm missed the measured one by 4 percentage points in the median, but by 19 to 28 in copper, TiN and AuAl₂, and in an earlier test by 38 in VN."}, "notes": ["The spectrum is that of independent particles, without local fields or spin–orbit coupling. The free electrons' damping isn't calculated, but taken as 0.1 eV. The transitions between bands are smeared by 0.1 eV, and their lifetimes, which would smooth peaks and dips, are left out.", "A reflectance is a flat surface's at normal incidence, and the colour is that of its mirror reflection in daylight. They and ε are means over polarisations. The film is free-standing and has that mean ε, and the sunlight is AM1.5G. The sphere is far smaller than the wavelength, and a value for a range is a mean over photon energy.", "r²SCAN misplaces the f levels of La, so the transitions from or to them are unreliable.", "The lowest plasmon is taken as the first energy at which ε₁ rises through zero with an ε₂ under 2, or under 5 if that zero is sharp. The strongest peak of energy loss can lie far higher. Over 8 eV ε₁ often grazes zero, so the plasmon can be many eV wide, and another zero could have counted. Its energy hasn't been tested against measurement."], "structure": {"cell": {"a": 8.1, "b": 3.934, "c": 8.8, "beta": 105.51}, "sites": [["La", "2e", 0.1934, 0.25, 0.2401], ["Hf", "2e", 0.6732, 0.25, 0.1535], ["Cu", "2e", 0.0859, 0.25, 0.5888], ["As", "2e", 0.1058, 0.25, 0.8697], ["As", "2e", 0.5528, 0.25, 0.8322], ["As", "2e", 0.7698, 0.25, 0.4741]], "relaxed_in": "r²SCAN", "starting_structure": "a calculated one from the Alexandria database"}, "values": {"unscreened_plasma_energy_of_free_electrons_eV": 2.45, "least_unscreened_plasma_energy_over_polarisations_eV": 1.77, "polarisation_of_plasmon_and_onset": "in the direction in which the crystal conducts best", "lowest_plasmon_eV": 16.13, "interband_onset_eV": null, "reflectance_percent": {"450 nm": 41, "550 nm": 39, "633 nm": 43, "650 nm": 43}, "permittivity_at_633_nm": {"ε1": 5.6, "ε2": 12}, "interband_ε2": {"0.5 eV": 35, "0.75 eV": 19, "1 eV": 12, "1.25 eV": 10, "1.5 eV": 15, "2 eV": 12, "3 eV": 11, "5 eV": 9.2}, "colour_CIELAB": {"L*": 69, "a*": 4, "b*": 0, "C*": 4}, "sunlight_absorbed_by_an_opaque_piece_percent": 57, "daylight_through_a_10_nm_film_percent": 37, "width_of_hyperbolic_range_eV": 0.0, "absorption_of_a_small_sphere_in_water_um2_per_um3": {"400 to 700 nm": 14, "700 to 1350 nm": 6.0}, "mean_interband_ε2_from_800_to_2500_nm": 17}, "ground_state": {"method": "r²SCAN", "program": "dft", "energy_above_hull_meV_per_atom": 23, "magnetic_order": "none"}, "notes_on_the_results": {"notes": ["The free electrons' plasma energy is 2.45 eV (3.0 along b, 2.4 at 44° from c and 1.8 at 29° from a). The plasmon is given for light polarised in the direction in which the crystal conducts best. That polarisation's ε₁ first rises through zero at 0.81 eV, but with an ε₂ of 17 that is too damped to count as a plasmon. The lowest zero that is sharp, or has little loss, is the plasmon at 16.13 eV.", "Up to 8 eV, the mean ε₂ of the transitions between bands has a local peak of 16 at 1.6 eV. For light polarised in the direction in which the crystal conducts best, the ε₂ of the transitions between bands is already over 1 at 0.3 eV, the lowest energy that is looked at, so no onset is given. A clear window, in which it stays under 1 just above the plasmon, is looked for only where the plasmon lies under 5 eV.", "At 633 nm, by axis, ε is −2.4 + 14i at 47° from a, 7.4 + 12i along b and 12 + 10i at 31° from c. Depending on the polarisation, the reflectance runs from 38 to 51%, a contrast of 13 points.", "The absorption of a small sphere of it in water has no strong, clear peak between 0.5 and 5 eV, but rises to 50 μm² per μm³ by 5 eV. The sphere's plasmon needs ε₁ near −3.5 and a small ε₂.", "From 4.77 eV to 6.05 eV, ε₁ is negative for one polarisation and positive for another, and that is the widest of several such stretches. But to count as hyperbolic it has to be larger in size than ε₂ in both, and no such range is 0.05 eV wide. Within that stretch it comes nearest at 5.72 eV, where ε is −1.3 + 8.5i at 37° from a and 0.59 + 7.2i at 53° from c."]}, "run_times": {"this_property": ["r²SCAN single point with independent-particle optics (12 atoms, 240 k-points, 120-point k-mesh for the optics, 213 bands, k·p interpolation between the k-points): 73 s on 16 vCPUs (Intel Xeon)."]}}